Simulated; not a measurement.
{"material": "amorphous Ga₃₉In₃₉Zn₂₂ oxide", "nominal_atomic_percent": {"Ga": 16.32, "In": 16.32, "O": 58.16, "Zn": 9.21}, "how_its_cells_were_made": "The learned potential PET-MAD-S 1.6 cooled 6 melts of about 98 atoms (starting temperature 3200 to 3900 K) at 73 to 210 K/ps, with its pressure corrected to DFT's, to 45% of their starting temperature, and then to 300 K in a few ps. VASP, in r²SCAN+rVV10 without spin, then relaxed each glass's atoms and volume at 0 K. Springs kept the hot anions from pairing. So fast a quench leaves more disorder than a real glass has, and the composition may really crystallise or unmix.", "cell": "Number 5 of 6. One cell's values scatter about the glass's.", "atoms_in_the_cell": {"Ga": 16, "In": 16, "O": 57, "Zn": 9}, "structure": {"method": "A learned potential's quench, last relaxed in r²SCAN+rVV10 by our DFT code.", "cubic_cell_side_angstrom": 10.745, "positions_angstrom": {"Ga": [[3.29, 10.35, 1.76], [6.33, 10.59, 2.46], [9.76, 6.78, 6.55], [1.73, 1.63, 6.38], [4.38, 3.66, 6.02], [10.1, 8.62, 9.12], [4.36, 9.03, 9.96], [9.6, 2.1, 3.03], [4.1, 0.15, 7.57], [1.58, 5.01, 6.44], [6.37, 8.88, 6.31], [4.79, 1.71, 10.57], [10.5, 4.31, 1.1], [0.17, 6.54, 3.47], [2.3, 6.9, 9.18], [8.46, 10.7, 6.79]], "In": [[10.01, 1.65, 8.93], [2.03, 2.59, 0.35], [7.47, 2.8, 0.5], [6.09, 7.39, 2.97], [9.22, 9.19, 3.96], [3.16, 6.58, 4.09], [3.92, 7.42, 6.78], [1.57, 3.3, 3.77], [8.54, 7.83, 0.99], [7.05, 10.71, 9.75], [2.87, 5.62, 1.18], [4.93, 4.45, 9.42], [9.38, 3.39, 6.23], [4.52, 0.7, 4.71], [8.56, 5.18, 9.03], [1.04, 8.52, 1.1]], "O": [[10.56, 5.09, 6.85], [0.84, 7.52, 10.04], [0.02, 8.02, 7.49], [7.4, 9.05, 2.47], [10.67, 10.11, 5.24], [1.52, 10.23, 2.18], [10.11, 5.12, 2.67], [5.48, 3.44, 0.83], [3.31, 8.38, 8.59], [8.18, 6.22, 7.23], [2.52, 5.95, 7.65], [9.93, 9.34, 0.13], [2.27, 0.06, 7.14], [9.55, 10.38, 8.28], [2.87, 3.81, 2.26], [8.73, 7.33, 9.68], [0.21, 2.18, 7.17], [4.58, 10.01, 3.03], [4.5, 6.1, 2.56], [4.97, 2.99, 4.34], [3.7, 6.1, 10.14], [4.52, 0.07, 9.36], [5.65, 4.15, 7.32], [4.62, 1.7, 6.63], [0.72, 1.22, 10.31], [2.47, 8.01, 5.42], [6.18, 8.77, 10.37], [8.03, 2.95, 2.6], [6.2, 0.68, 0.87], [1.43, 5.35, 4.55], [6.53, 0.75, 4.01], [9.04, 4.17, 0.06], [8.66, 1.17, 10.55], [8.0, 1.68, 6.21], [9.66, 0.3, 2.77], [6.05, 7.47, 4.98], [7.56, 6.3, 2.05], [3.5, 1.28, 1.12], [10.44, 2.71, 4.53], [10.13, 8.0, 2.41], [5.85, 7.5, 7.49], [0.31, 2.67, 1.93], [2.47, 3.4, 6.13], [1.77, 6.93, 2.43], [6.87, 10.26, 7.74], [1.27, 4.62, 0.14], [2.3, 1.33, 4.52], [4.23, 5.54, 5.58], [6.32, 2.11, 9.44], [8.03, 9.34, 5.64], [6.63, 5.48, 9.74], [9.81, 7.19, 4.79], [3.26, 8.87, 0.66], [8.65, 3.25, 8.23], [3.58, 2.9, 9.66], [4.69, 9.76, 6.16], [7.73, 4.34, 5.03]], "Zn": [[6.74, 2.47, 7.58], [4.82, 3.71, 2.57], [6.55, 5.77, 6.16], [10.22, 0.4, 0.85], [1.2, 9.22, 6.4], [8.23, 4.94, 3.24], [6.7, 7.32, 9.18], [6.99, 2.56, 4.46], [0.9, 0.1, 3.83]]}}, "density": {"method": "The volume that VASP's r²SCAN+rVV10 gave after the learned potential's quench.", "known_error": "It was 4% from the measured density (root mean square) in 45 oxide glasses and dense films.", "g_per_cm3": 5.96}, "thermal_conductivity": {"method": "Calculated by the harmonic theory of Allen and Feldman, in r²SCAN+rVV10 without spin, by our plane-wave PAW DFT code. That relaxed the cell's atoms again at its volume, to 0.003 eV/Å, and found its force constants by perturbation theory, at 500 eV and Γ. They were interpolated to 4×4×4 wavevectors, with the long-ranged forces of the Born charges. A mode's diffusivity sums its couplings to the others by the heat flux, and we gave that sum's delta function a Gaussian's standard deviation of 1 meV, which is four spacings of the lower half of the modes. The modes have Bose–Einstein statistics, and the structure is frozen at every temperature. Anharmonicity, the long free paths of sound waves, any electrons' heat and a film's interfaces are left out.", "known_error": "It usually reads low, and it failed its check on films. For about 55 bulk oxide glasses at room temperature, it gave a median 0.8 of the measured value, and 0.65 to 1.1 for eight in ten. About a quarter of those were measured as diffusivities, which we multiplied by our own heat capacities. For 19 oxide and nitride films the median was 0.8 too, but that range was 0.5 to 1.6, and it predicted the changes between one laboratory's films no better than assuming none. In–Zn and In–Ga–Zn oxides read 0.45 to 0.75, and no oxide of Hf or Zr could be checked. Other temperatures are nearly unchecked, and the cold values can be much lower still, as Si₃N₄'s was at 100 K.", "at_300_k_w_per_m_k": 0.755, "along_x_y_and_z_at_300_k_w_per_m_k": [0.778, 0.726, 0.761], "by_temperature_w_per_m_k": {"100 K": 0.442, "150 K": 0.57, "200 K": 0.656, "250 K": 0.715, "300 K": 0.755, "400 K": 0.805, "500 K": 0.831, "600 K": 0.847}}, "dielectric_response": {"method": "Perturbation theory in r²SCAN+rVV10 by our DFT code, on a shifted 2×2×2 mesh, with the ions' part from the harmonic modes at Γ. One soft mode can dominate that part in a cell.", "known_error": "These weren't themselves checked against measurements. In 356 oxide cells both constants were a median 2% above those of a method in VASP, whose static constant erred by about 25% against measured oxides. That one was 1.6 to 1.8 times too high for five of nine films with much La or Zr, and only 0.4 to 0.6 of the four highest measured constants, those of Nb₂O₅, SrTa₂O₆, LaLuO₃ and a bismuth borate.", "electronic_dielectric_constant": 4.09, "static_dielectric_constant": 14.3, "mean_born_charges_e": {"Ga": 2.91, "In": 3.2, "O": -2.06, "Zn": 2.17}}, "notes_on_the_results": {"remarks": ["1 of the 6 melts showed Bragg peaks at first, and ended amorphous only when cooled again, faster."]}, "run_times": ["r²SCAN+rVV10 relaxation, perturbation theory with a field and Allen–Feldman sums in our DFT code (98 atoms): 713 s on 16 vCPUs (AMD EPYC)."]}